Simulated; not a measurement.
{"formula": "Bi4O4I3Cl", "space_group": "Amm2", "property": "one free layer's structure and bands, and the energy to peel it off the crystal", "method": {"name": "r²SCAN+rVV10, with HSE06 for the gap that is marked so", "program": "dft", "known_error": "In our tests its exfoliation energies lay within the wide scatter of measurements for three crystals and 35% under the one measurement for a fourth, the gaps of 11 monolayers were on average a fifth narrower than tunnelling spectra give on a substrate (which itself narrows them), and the ionisation energies of three dichalcogenides were within 0.15 eV of the usual values on a substrate, so that with the narrow gaps their affinities came out 0.4 to 0.6 eV too large, while wide-gap BN's ionisation energy was 1.5 eV too small. Those tests were all without HSE06."}, "notes": ["X lies along the layer's a, and Y along its b.", "The layer is polar, so its ionisation energies and affinities are for its lower face and then its upper one, by the heights in its structure.", "The layer's other figures leave out spin–orbit coupling.", "The shortest contact between the crystal's layers is I–I.", "The layer was relaxed with about 14 Å of vacuum between its images, keeping its symmetry, and wasn't tested for distortions or unstable vibrations. Its cell is converged to about 0.3% by its stress, with any steps made between relaxations in fixed cells.", "The space group and the ground state are the bulk crystal's, as are the sizes of the errors in the later notes, though their warnings about the method hold for the layer too.", "The remaining notes are on the crystal's structure and ground state.", "The gap in r²SCAN+rVV10 is typically 20 to 30% too narrow, by our tests.", "With spin–orbit coupling a gap in r²SCAN+rVV10 is usually too narrow, so it needn't be nearer the real one than the gap without."], "caution": "Some of these results are doubtful; see the notes after them.", "values": {"exfoliation_energy_meV_per_Å2": 15.8, "exfoliation_energy_meV_per_atom": 41, "layer_band_gap_eV": 1.91, "layer_gap_is_direct": null, "layer_least_direct_gap_eV": 1.94, "layer_least_direct_gap_at": "Γ", "layer_band_gap_hse06_eV": 2.35, "layer_band_gap_with_spin_orbit_eV": 1.52, "layer_ionisation_energy_eV": [6.5, 6.62], "layer_electron_affinity_eV": [4.59, 4.71], "layer_step_in_vacuum_level_eV": 0.12, "layer_magnetic_order": "none", "layer_thickness_between_outermost_nuclei_Å": 6.21, "layer_strain_when_freed_percent": {"least": -0.3, "greatest": -0.2}, "layer_spacing_in_the_crystal_Å": 9.0, "shortest_contact_between_layers_Å": 4.03}, "structure": {"free_layer": {"layer_group_in_its_standard_setting": "pmm2", "cell": {"a": 3.956, "b": 7.882, "gamma": 90.0}, "columns": ["element", "x", "y", "height_Å"], "atoms": [["Bi", 0.0, 0.5, -1.246], ["Bi", 0.0, 0.0, -1.228], ["Bi", 0.5, 0.2523, 1.23], ["Bi", 0.5, 0.7477, 1.23], ["O", 0.5, 0.5, -0.031], ["O", 0.0, 0.249, -0.001], ["O", 0.0, 0.751, -0.001], ["O", 0.5, 0.0, 0.022], ["I", 0.5, 0.2495, -3.107], ["I", 0.5, 0.7505, -3.107], ["I", 0.0, 0.0, 3.107], ["Cl", 0.0, 0.5, 2.574]], "relaxed_in": "r²SCAN+rVV10"}, "bulk_crystal": {"cell": {"a": 3.963, "b": 7.904, "c": 18.009}, "sites": [["Bi", "2a", 0, 0, 0], ["Bi", "2a", 0, 0, 0.4986], ["Bi", "4e", 0.5, 0.2469, 0.6359], ["O", "2b", 0.5, 0, 0.0696], ["O", "2b", 0.5, 0, 0.5656], ["O", "4d", 0, 0.2507, 0.0677], ["I", "2a", 0, 0, 0.2366], ["I", "4e", 0.5, 0.2458, 0.8964], ["Cl", "2a", 0, 0, 0.7122]], "relaxed_in": "r²SCAN+rVV10", "starting_structure": "a calculated one, made by putting other elements into a structure from the Materials Project or the Crystallography Open Database and relaxing it with the learned potential PET-OMat"}}, "ground_state": {"method": "r²SCAN+rVV10", "program": "dft", "energy_above_hull_meV_per_atom": 12, "magnetic_order": "none"}, "notes_on_the_results": {"notes": ["The layer's gap comes out indirect, with its valence top at X and its conduction bottom at Γ, but by under 0.1 eV, too little for the method to settle.", "In HSE06, by the DFT code, at the same positions and without spin–orbit coupling or a dipole correction, the layer's gap is 2.35 eV, direct or nearly so. The crystal's gap in HSE06 is 2.33 eV.", "In the DFT code's r²SCAN+rVV10, with no dipole correction, the layer's gap is 1.52 eV with spin–orbit coupling and 1.91 eV without."]}, "run_times": {"this_property": ["r²SCAN+rVV10 single point, 8 runs (12 atoms): from 7 s (18 k-points, cell with vacuum) to 13 s (15 k-points, cell with vacuum) on 4 vCPUs, summing to 84 s.", "r²SCAN+rVV10 relaxation in a fixed cell, 4 runs (12 atoms, 18 k-points, cell with vacuum): from 6 s (4 steps) to 26 s (7 steps) on 16 vCPUs, summing to 50 s.", "r²SCAN+rVV10 single point with band energies, 4 runs (12 atoms, cell with vacuum): from 8 s (16 k-points, bands at 24 k-points) to 22 s (16 k-points, bands at 60 k-points) on 16 vCPUs (AMD EPYC), summing to 61 s.", "HSE06 single point with band energies (12 atoms, 18 k-points, bands at 1 k-point): 20 s on 32 vCPUs (Intel Xeon).", "HSE06 single point with band energies (12 atoms, 32 k-points, bands at 1 k-point): 20 s on 16 vCPUs (AMD EPYC).", "r²SCAN+rVV10+SOC single point with band energies, 2 runs (12 atoms, 15 k-points, cell with vacuum): 21 s (bands at 12 k-points) and 25 s (with a search for the band edges over many further k-points) on 16 vCPUs (AMD EPYC).", "Together these used 63 vCPU-minutes."]}}